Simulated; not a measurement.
{"formula": "C5H5BrN2", "space_group": "P2_1/c", "property": "electric field gradients and quadrupole couplings", "method": {"name": "r²SCAN+rVV10", "program": "dft", "known_error": "In our tests on 74 crystals, 83 quadrupole couplings of various elements lay typically 10% from the measured ones, and within 25% four times in five, though small ones can be far off."}, "notes": ["The gradients are for atoms at rest. Vzz is the tensor's principal value of largest size. A coupling is the size of eQVzz/h, for the isotope's tabulated quadrupole moment Q (Stone, IAEA, INDC(NDS)-0833, 2021). A site's number counts its element's sites in the structure's order.", "Our tests had no ²H, and no ¹⁴N in a molecule. Where water or a CH₃, NH₃ or NH₄ group turns, a measured coupling is an average, and can be far smaller.", "The remaining notes are on the crystal's structure and ground state.", "In a crystal of molecules, the gap in r²SCAN+rVV10 was typically 35 to 45% narrower than by G₀W₀ in our tests."], "caution": "The crystal's structure or ground state is in some doubt; see the notes after the results.", "values": {"sites": {"C1": {"Vzz_1e21_V_per_m2": 2.98, "asymmetry": 0.69}, "C2": {"Vzz_1e21_V_per_m2": 2.23, "asymmetry": 0.41}, "C3": {"Vzz_1e21_V_per_m2": 1.85, "asymmetry": 0.22}, "C4": {"Vzz_1e21_V_per_m2": 3.55, "asymmetry": 0.52}, "C5": {"Vzz_1e21_V_per_m2": 3.33, "asymmetry": 0.14}, "H1": {"Vzz_1e21_V_per_m2": 2.84, "asymmetry": 0.22, "isotope": "2H", "quadrupole_coupling_size_MHz": 0.196, "highest_NQR_line_MHz": 0.158}, "H2": {"Vzz_1e21_V_per_m2": 2.78, "asymmetry": 0.07, "isotope": "2H", "quadrupole_coupling_size_MHz": 0.192, "highest_NQR_line_MHz": 0.148}, "H3": {"Vzz_1e21_V_per_m2": 3.74, "asymmetry": 0.17, "isotope": "2H", "quadrupole_coupling_size_MHz": 0.259, "highest_NQR_line_MHz": 0.205}, "H4": {"Vzz_1e21_V_per_m2": 2.89, "asymmetry": 0.06, "isotope": "2H", "quadrupole_coupling_size_MHz": 0.199, "highest_NQR_line_MHz": 0.153}, "H5": {"Vzz_1e21_V_per_m2": 2.85, "asymmetry": 0.05, "isotope": "2H", "quadrupole_coupling_size_MHz": 0.197, "highest_NQR_line_MHz": 0.15}, "N1": {"Vzz_1e21_V_per_m2": -7.75, "asymmetry": 0.17, "isotope": "14N", "quadrupole_coupling_size_MHz": 3.83, "highest_NQR_line_MHz": 3.04}, "N2": {"Vzz_1e21_V_per_m2": -7.74, "asymmetry": 0.35, "isotope": "14N", "quadrupole_coupling_size_MHz": 3.83, "highest_NQR_line_MHz": 3.21}, "Br": {"Vzz_1e21_V_per_m2": 72.3, "asymmetry": 0.06, "Vzz_axis": "towards a neighbouring C", "isotope": "79Br", "quadrupole_coupling_size_MHz": 539, "highest_NQR_line_MHz": 270}}}, "structure": {"cell": {"a": 12.07, "b": 3.884, "c": 12.743, "beta": 109.43}, "sites": [["C", "4e", 0.1392, 0.1868, 0.3363], ["C", "4e", 0.1813, 0.5746, 0.0086], ["C", "4e", 0.2514, 0.1366, 0.3328], ["C", "4e", 0.297, 0.6371, 0.0095], ["C", "4e", 0.3317, 0.5357, 0.9219], ["H", "4e", 0.0566, 0.6405, 0.0842], ["H", "4e", 0.0733, 0.1828, 0.7682], ["H", "4e", 0.1943, 0.6856, 0.6544], ["H", "4e", 0.2766, 0.235, 0.2645], ["H", "4e", 0.4201, 0.5873, 0.9226], ["N", "4e", 0.1042, 0.0832, 0.4201], ["N", "4e", 0.1444, 0.6578, 0.0942], ["Br", "4e", 0.4071, 0.6493, 0.6359]], "relaxed_in": "r²SCAN+rVV10", "starting_structure": "a measured one from the Crystallography Open Database"}, "ground_state": {"method": "r²SCAN+rVV10", "program": "dft", "energy_above_hull_meV_per_atom": 279, "magnetic_order": "none"}, "notes_on_the_results": {"notes": ["Among the atoms of Br, Vzz lies along 2 different directions.", "By Löwdin's projections, Br's p orbital along the axis of Vzz holds 1.22 electrons, and the two across it 1.94 each on average. These counts move charge from anions to cations, so they compare only between sites with like neighbours, and to about 0.03 electron. In our tests such counts followed large changes of a gradient, but not always those of about 10%.", "The remaining notes are on the crystal's structure and ground state.", "Learned potentials relaxed some other structures of this formula and put them higher, and DFT didn't calculate them, so one may still be lower."]}, "run_times": {"this_property": ["r²SCAN+rVV10 single point with electric field gradients (52 atoms, 72 k-points): 19 s on 16 vCPUs (AMD EPYC).", "r²SCAN+rVV10 single point (52 atoms, 72 k-points): 34 s on 16 vCPUs (Intel Xeon).", "Together these used 14 vCPU-minutes."]}}